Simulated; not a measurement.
{"material": "amorphous Zr₄₈Ta₂₉Al₁₈Si₅ oxide", "nominal_atomic_percent": {"Al": 5.89, "O": 67.27, "Si": 1.64, "Ta": 9.49, "Zr": 15.71}, "how_its_cells_were_made": "The learned potential PET-MAD-S 1.6 cooled 6 melts of about 102 atoms (starting temperature 4100 to 4500 K) at 90 to 99 K/ps, with its pressure corrected to DFT's, to 45% of their starting temperature, and then to 300 K in a few ps. VASP, in r²SCAN+rVV10 without spin, then relaxed each glass's atoms and volume at 0 K. Springs kept the hot anions from pairing. So fast a quench leaves more disorder than a real glass has, and the composition may really crystallise or unmix.", "cells": 6, "density": {"method": "The volume that VASP's r²SCAN+rVV10 gave after the learned potential's quench.", "known_error": "It was 4% from the measured density (root mean square) in 45 oxide glasses and dense films.", "g_per_cm3": 5.8}, "thermal_conductivity": {"method": "Calculated by the harmonic theory of Allen and Feldman, in r²SCAN+rVV10 without spin, by our plane-wave PAW DFT code. That relaxed each cell's atoms again at its volume, to 0.003 eV/Å, and found its force constants by perturbation theory, at 500 eV and Γ. They were interpolated to 4×4×4 wavevectors, with the long-ranged forces of the Born charges. A mode's diffusivity sums its couplings to the others by the heat flux, and we gave that sum's delta function a Gaussian's standard deviation of 1.1 to 1.2 meV, which is four spacings of the lower half of the modes. The modes have Bose–Einstein statistics, and the structure is frozen at every temperature. Anharmonicity, the long free paths of sound waves, any electrons' heat and a film's interfaces are left out.", "known_error": "It usually reads low, and it failed its check on films. For about 55 bulk oxide glasses at room temperature, it gave a median 0.8 of the measured value, and 0.65 to 1.1 for eight in ten. About a quarter of those were measured as diffusivities, which we multiplied by our own heat capacities. For 19 oxide and nitride films the median was 0.8 too, but that range was 0.5 to 1.6, and it predicted the changes between one laboratory's films no better than assuming none. In–Zn and In–Ga–Zn oxides read 0.45 to 0.75, and no oxide of Hf or Zr could be checked. Other temperatures are nearly unchecked, and the cold values can be much lower still, as Si₃N₄'s was at 100 K.", "numerical_tests": "In tests on three to fourteen oxide cells each, other k-points, a higher cutoff or HSE06 moved the value at 300 K by under 2%. Twice the atoms moved Al₂O₃'s by 2%, and SiO₂'s by −1 ± 8%. VASP's force constants, with our own sum, agreed within 3% in two cells.", "at_300_k_w_per_m_k": 0.859, "its_standard_error_over_the_cells": 0.02, "by_cell_at_300_k_w_per_m_k": {"1": 0.805, "2": 0.784, "3": 0.867, "4": 0.874, "5": 0.947, "6": 0.875}, "thermal_diffusivity_at_300_k_mm2_per_s": 0.363, "by_temperature_w_per_m_k": {"100 K": 0.408, "150 K": 0.577, "200 K": 0.702, "250 K": 0.793, "300 K": 0.859, "400 K": 0.943, "500 K": 0.992, "600 K": 1.02}}, "minimum_thermal_conductivity": {"method": "Cahill and Pohl's formula, for comparison, with the speeds of sound from Voigt's averages of VASP's r²SCAN+rVV10 elastic constants. For those a learned potential proposed how the ions follow a strain.", "known_error": "For about 75 oxides and nitrides, the value at 300 K was a median 1.0 times the measured one, and 0.7 to 1.6 for eight in ten. Such cells' Young's moduli average about a fifth under the measured ones, so the speeds are probably a tenth low.", "longitudinal_and_transverse_speeds_km_per_s": [5.14, 2.74], "at_300_k_w_per_m_k": 0.97, "at_high_temperature_w_per_m_k": 1.1}, "thermodynamics": {"method": "Our harmonic sums over the same r²SCAN+rVV10 modes of our DFT code, at constant volume.", "known_error": "They weren't checked against measurements. They leave out anharmonicity, expansion, the glass transition and the configurational entropy.", "heat_capacity_j_per_g_k": {"100 K": 0.158, "150 K": 0.245, "200 K": 0.315, "250 K": 0.368, "300 K": 0.408, "400 K": 0.461, "500 K": 0.492, "600 K": 0.511}, "vibrational_entropy_at_300_k_j_per_k_and_mole_of_atoms": 18.2, "zero_point_energy_mev_per_atom": 74.7}, "vibrations": {"method": "Our sums over the same harmonic r²SCAN+rVV10 modes and Allen–Feldman diffusivities of our DFT code, with the cells pooled. A participation ratio is 1 where all atoms share a mode's energy equally.", "known_error": "They weren't checked against measurements. In four cells of various glasses, VASP's wavenumbers agreed within about 5 cm⁻¹ (root mean square). So small a cell describes the lowest band poorly, and overstates a localised mode's participation ratio.", "columns": ["per cent of the modes", "their mean diffusivity in mm²/s", "per cent of the conductivity at 300 K", "their mean participation ratio at Γ", "per cent of the infrared intensity at Γ, by the Born charges of every cell"], "by_wavenumber_per_cm": {"0 to 100": [7.6, 0.634, 18.1, 0.22, 0.9], "100 to 200": [16.0, 0.418, 24.4, 0.34, 4.0], "200 to 300": [16.8, 0.359, 20.3, 0.41, 13.1], "300 to 400": [14.5, 0.309, 13.6, 0.4, 18.6], "400 to 500": [13.5, 0.279, 9.9, 0.34, 18.2], "500 to 600": [10.5, 0.262, 6.0, 0.28, 15.4], "600 to 700": [7.6, 0.273, 3.8, 0.26, 11.8], "700 to 800": [5.9, 0.285, 2.4, 0.22, 8.3], "800 to 900": [4.7, 0.235, 1.2, 0.14, 5.3], "900 to 1000": [2.2, 0.102, 0.2, 0.07, 2.5], "1000 to 1100": [0.8, 0.106, 0.1, 0.03, 1.8]}}, "dielectric_response": {"method": "Perturbation theory in r²SCAN+rVV10 by our DFT code, on a shifted 2×2×2 mesh, with the ions' part from the harmonic modes at Γ. One soft mode can dominate that part in a cell, so these are medians over every cell.", "known_error": "These weren't themselves checked against measurements. In 356 oxide cells both constants were a median 2% above those of a method in VASP, whose static constant erred by about 25% against measured oxides. That one was 1.6 to 1.8 times too high for five of nine films with much La or Zr, and only 0.4 to 0.6 of the four highest measured constants, those of Nb₂O₅, SrTa₂O₆, LaLuO₃ and a bismuth borate.", "electronic_dielectric_constant": 4.15, "static_dielectric_constant": 18.9, "mean_born_charges_e": {"Al": 3.09, "O": -2.35, "Si": 3.68, "Ta": 5.66, "Zr": 5.15}}, "run_times": ["r²SCAN+rVV10 relaxation, perturbation theory with a field and Allen–Feldman sums in our DFT code, 6 runs (97 to 104 atoms): 489 to 675 s each on 16 vCPUs (AMD EPYC)."]}